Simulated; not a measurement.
{"formula": "YScCr2B8", "space_group": "Pmc2_1", "property": "magnetic moments under pressure", "method": {"name": "r²SCAN, from cells of slightly less and more volume with the shape and atoms relaxed, at 0 K", "program": "dft", "known_error": "In our tests of r²SCAN on three strongly magnetic metals, the net moment's fall with pressure was within 12% of the measured one in two of them, but three times too small in YFe₂, and in 29 crystals whose d ln m/d ln V was 1 or more, another meta-GGA found no magnetic order in half, and typically differed by a factor of two in the rest."}, "notes": ["The remaining notes are on the crystal's structure and ground state.", "r²SCAN puts the magnetic metals Cr, Fe and Co too low in energy beside many of their compounds, so one that has been made can seem unstable, most of all where that element is among its competing phases.", "r²SCAN can give a metal moments that are too large, or that the real one lacks, and can choose the wrong order."], "values": {"log_moment_slope_with_log_volume": 2.27, "hydrostatic_bulk_modulus_GPa": 207}, "structure": {"cell": {"a": 3.388, "b": 11.346, "c": 5.879}, "sites": [["Y", "2a", 0, 0.1001, 0], ["Sc", "2a", 0, 0.4019, 0.2496], ["Cr", "2a", 0, 0.1708, 0.4971], ["Cr", "2a", 0, 0.3369, 0.7522], ["B", "2b", 0.5, 0.0602, 0.649], ["B", "2b", 0.5, 0.0669, 0.342], ["B", "2b", 0.5, 0.2064, 0.7371], ["B", "2b", 0.5, 0.2223, 0.2607], ["B", "2b", 0.5, 0.2858, 0.9897], ["B", "2b", 0.5, 0.3015, 0.5089], ["B", "2b", 0.5, 0.4372, 0.9125], ["B", "2b", 0.5, 0.4455, 0.603]], "relaxed_in": "r²SCAN", "starting_structure": "a calculated one from the Open Quantum Materials Database"}, "ground_state": {"method": "r²SCAN", "program": "dft", "energy_above_hull_meV_per_atom": 8, "magnetic_order": "antiferromagnetic"}, "notes_on_the_results": {"notes": ["With 2% less and more volume (steps of 0.02 in ln V), and the shape and atoms relaxed, in the same magnetic order, the pressure changes by +4.32 and −3.98 GPa, which is a bulk modulus of 207 GPa. Each 1% of volume changes a by 0.40%, b by 0.30% and c by 0.30%.", "The integral of the spin density's size, which is 0.34 μB per atom, changes by −4.53% when squeezed and by +4.57% when stretched, so d ln m/d ln V is 2.27."]}, "run_times": {"this_property": ["r²SCAN relaxation in a fixed cell, 6 runs (24 atoms, 360 k-points, spin-polarised): from 65 s (2 steps) to 2.3 min (4 steps) on 16 vCPUs (AMD EPYC), summing to 9.9 min."]}}